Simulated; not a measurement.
{"material": "amorphous Si₀.₇B₀.₃O₁.₈₅ on monolayer WSe₂", "family": "amorphous insulators on monolayer channels", "design": {"channel": "WSe2", "host": "Si", "guest": "B", "share": 0.3, "nitrogen": 0}, "what": "one periodic stack of amorphous Si₀.₇B₀.₃O₁.₈₅ and monolayer WSe₂, with two interfaces", "formula": "W12B14H8O91Se24Si33", "method": "A stack is periodic, with one perfect trigonal prismatic sheet of 12 formula units between the two faces of a film of the insulator. The film was melted and quenched alone by the learned potential PET-MAD, with every mass set to 25 u, and four hydrogens on each face, which extra anions balance (two H₂O in an oxide). Restraints kept it within 21 Å, the anions apart, and each hydrogen on an anion near its face. That potential, with D3's dispersion, laid the sheet on the film and set the stack's height. Then r²SCAN+rVV10 relaxed its atoms for up to about eight steps at Γ, and r²SCAN at one other k-point lined up the sheet and the film's middle by the potentials at their atoms. The insulator's edges are medians over 6 cells of the glass alone, which PET-MAD quenched and r²SCAN relaxed. They are from PBE0 with 1/ε∞ of exact exchange, in one snapshot of PET-MAD's zero-point and 300 K vibrations. The sheet is cut from the 2H crystal, as r²SCAN+rVV10 relaxes that. Its edges are the free sheet's in HSE06, each moved as spin–orbit coupling moves r²SCAN's. The code is our DFT code, but for the crystal, the spin–orbit shifts and the glass's ε∞, which are VASP's. VASP is version 6.6.1, in our patched build r9 for the channel, and its unpatched build for the permittivity. Stacks and cells of the glass are tested by their structures, with limits of our own, and those that fail are left out of the means. A stack fails if its film flew apart in the melt, if its film is polarised, if it holds a molecule of N₂, or if it partly crystallised. A cell of the glass fails for either of the last two reasons, and also counts as partly crystallised if neighbouring cations' bond-order vectors q₆ overlap by over 0.5 on average. One with a bond between two anions is also run in r²SCAN on 2×2×2 k-points, and fails unless it has a gap of at least 0.5 eV there. Any that fail several tests are counted under only one. The method's own check against measurements was made without these tests. A film counts as polarised if its ions' formal charges, such as −2 for O, add up to a dipole of over 15 e Å, or if its potential varies by over 1 eV with depth. That potential is r²SCAN's at the atoms, less the bulk glass's, averaged over each of six layers 3 Å deep, and without the part that the two surfaces share in the median of this design's films.", "check_against_measurements": {"summary": "This method failed its check, against 20 barriers for holes by photoemission on MoS₂ and WS₂ of one or more layers. A change of insulator was 1.31 eV off (root mean square), where 0.5 was allowed and predicting no change gives 1.28. The values were 1.0 eV off, and the worst, one each of TiO₂ and ZnO, 2.5 eV. Three changes of channel on silica were 0.95 eV off, against 0.57. Six conduction edges by internal photoemission were from 0.4 eV too low to 1.4 eV too high. These figures are from before hydrogen was tethered to the anions in the melt. The channel's gap, which the barrier for electrons subtracts, is unchecked, as are the density, the permittivity and the bonds.", "properties": {}}, "caveats": ["A stack has a gap if r²SCAN gives it over 0.3 eV at its one k-point. The others are averaged in, and the mean is unsound if they are the majority.", "By our own rule, a cell is partly crystallised if its cations' strongest Bragg peak is over half a perfect crystal's. Glassy ones have 0.15 to 0.4 of it, and some lie between.", "The hybrid's gaps of these glasses can miss those of real films by about 2 eV either way. Silica's is 9.9 eV against a measured 8.9 (Afanas'ev and Stesmans, 2000).", "The quick quench leaves defects in some films, such as molecules of water, or silicon with under four anions."], "caution": "Some of these results are doubtful; see the notes after them.", "against_photoemission": "This very pair wasn't compared. In the check's SiO₂ on multilayer WSe₂, the insulator's conduction edge over the channel's valence edge is 0.41 eV below one group's measured value. This design may miss by another amount.", "this_stack": {"electron_barrier_ev": 2.351, "hole_barrier_ev": 6.161, "r2scan_gap_at_one_k_point_ev": 2.309}, "mean_of_all_stacks": {"electron_barrier_ev": 2.665, "hole_barrier_ev": 5.848, "percent_with_a_gap": 100.0}, "stacks_in_the_mean": "4 of 16", "partly_crystallised": false, "strongest_bragg_peak_of_the_cations": 0.197, "closest_pair_across_without_hydrogen": {"atoms": "Se–B", "angstrom": 3.1}, "hydrogens_on_no_anion": 0, "oxygens_with_two_or_more_hydrogens": 0, "silicons_with_under_four_anions": 0, "quench_ps": 14.1, "structure_from_learned_potential": {"lattice_angstrom": [[11.424, 0.0, 0.0], [-5.712, 9.894, 0.0], [0.0, 0.0, 28.444]], "sites_fractional": [["W", 0.1744, 0.6668, 0.0661], ["Se", 0.8412, 0.3335, 0.0081], ["Se", 0.8403, 0.3342, 0.1251], ["W", 0.3408, 0.9996, 0.0655], ["Se", 0.0082, 0.6669, 0.0074], ["Se", 0.008, 0.6675, 0.1246], ["W", 0.1756, 0.1677, 0.0663], ["Se", 0.8416, 0.8346, 0.0075], ["Se", 0.8415, 0.8336, 0.1247], ["W", 0.3413, 0.5006, 0.0661], ["Se", 0.0089, 0.168, 0.0088], ["Se", 0.0078, 0.1672, 0.1246], ["W", 0.5077, 0.8333, 0.0663], ["Se", 0.1738, 0.4997, 0.0078], ["Se", 0.1751, 0.5009, 0.1249], ["W", 0.5088, 0.3343, 0.0656], ["Se", 0.1743, 0.0008, 0.0075], ["Se", 0.1751, 0.0005, 0.1243], ["W", 0.6749, 0.6674, 0.066], ["Se", 0.3413, 0.334, 0.0075], ["Se", 0.3432, 0.3347, 0.1241], ["W", 0.8412, 0.0001, 0.0665], ["Se", 0.5078, 0.6673, 0.0076], ["Se", 0.5082, 0.6669, 0.1246], ["W", 0.6744, 0.1675, 0.0666], ["Se", 0.3415, 0.8328, 0.0076], ["Se", 0.341, 0.8341, 0.1245], ["W", 0.8415, 0.5007, 0.0662], ["Se", 0.5086, 0.1668, 0.0073], ["Se", 0.5058, 0.166, 0.1238], ["W", 0.0077, 0.8335, 0.0659], ["Se", 0.6758, 0.5012, 0.0073], ["Se", 0.6744, 0.5006, 0.1244], ["W", 0.0077, 0.3346, 0.0667], ["Se", 0.6749, 0.001, 0.0086], ["Se", 0.6743, 0.0002, 0.1248], ["O", 0.747, 0.3514, 0.6494], ["B", 0.8615, 0.9305, 0.7028], ["Si", 0.3006, 0.3401, 0.4484], ["O", 0.0929, 0.8707, 0.5224], ["O", 0.6547, 0.5537, 0.4134], ["Si", 0.8367, 0.3653, 0.6028], ["O", 0.1439, 0.3033, 0.4443], ["O", 0.6282, 0.8145, 0.5218], ["O", 0.6358, 0.9248, 0.8947], ["O", 0.0253, 0.1865, 0.5903], ["O", 0.0393, 0.754, 0.7544], ["O", 0.5979, 0.5355, 0.2603], ["O", 0.7939, 0.4325, 0.5612], ["B", 0.7427, 0.0513, 0.9005], ["O", 0.9588, 0.3822, 0.4285], ["O", 0.1933, 0.2092, 0.218], ["O", 0.3557, 0.9537, 0.5358], ["O", 0.396, 0.4302, 0.6499], ["Si", 0.5042, 0.0019, 0.5564], ["Si", 0.7037, 0.9688, 0.5013], ["O", 0.7379, 0.9716, 0.4464], ["O", 0.1765, 0.5514, 0.8829], ["Si", 0.1626, 0.9394, 0.6416], ["O", 0.0532, 0.8067, 0.6118], ["B", 0.2603, 0.9788, 0.8852], ["O", 0.5705, 0.7343, 0.4116], ["O", 0.1158, 0.6408, 0.6839], ["O", 0.822, 0.2267, 0.5838], ["Si", 0.2332, 0.286, 0.7689], ["O", 0.1172, 0.1265, 0.883], ["O", 0.8607, 0.1818, 0.3199], ["Si", 0.8138, 0.6287, 0.399], ["O", 0.7867, 0.8999, 0.3624], ["O", 0.8967, 0.0051, 0.6599], ["Si", 0.457, 0.3253, 0.5286], ["O", 0.7798, 0.3253, 0.2687], ["Si", 0.7855, 0.2687, 0.3208], ["O", 0.9338, 0.2554, 0.7643], ["Si", 0.3944, 0.5645, 0.6348], ["O", 0.5133, 0.5688, 0.3415], ["O", 0.2308, 0.8704, 0.9032], ["B", 0.9451, 0.1619, 0.2911], ["O", 0.5005, 0.8753, 0.5848], ["Si", 0.7383, 0.5368, 0.5678], ["O", 0.7307, 0.5609, 0.6243], ["O", 0.9408, 0.4326, 0.8978], ["O", 0.3462, 0.3547, 0.5036], ["Si", 0.4232, 0.1485, 0.6126], ["O", 0.9959, 0.4679, 0.6139], ["O", 0.2002, 0.4096, 0.7702], ["O", 0.8467, 0.0639, 0.5252], ["Si", 0.5256, 0.0545, 0.3691], ["B", 0.901, 0.4386, 0.4015], ["O", 0.41, 0.9992, 0.2533], ["O", 0.3618, 0.6927, 0.5199], ["Si", 0.6715, 0.8906, 0.3988], ["O", 0.5918, 0.4673, 0.5422], ["Si", 0.7372, 0.4797, 0.6708], ["O", 0.191, 0.5374, 0.4711], ["O", 0.8286, 0.9963, 0.7389], ["O", 0.057, 0.317, 0.8728], ["O", 0.6418, 0.1133, 0.2312], ["O", 0.3949, 0.4826, 0.4229], ["O", 0.3429, 0.3809, 0.2837], ["O", 0.224, 0.1143, 0.2978], ["O", 0.1572, 0.9117, 0.6969], ["Si", 0.2309, 0.8909, 0.4998], ["O", 0.4437, 0.2258, 0.662], ["B", 0.4267, 0.7583, 0.2669], ["Si", 0.8901, 0.8408, 0.3623], ["Si", 0.5338, 0.5831, 0.3975], ["O", 0.4867, 0.2345, 0.4914], ["Si", 0.94, 0.1166, 0.769], ["O", 0.5304, 0.8779, 0.2472], ["O", 0.2735, 0.9976, 0.4572], ["Si", 0.3992, 0.1465, 0.4462], ["B", 0.1373, 0.9828, 0.3098], ["O", 0.0741, 0.3964, 0.6916], ["O", 0.1648, 0.883, 0.2962], ["Si", 0.2097, 0.2367, 0.2743], ["Si", 0.993, 0.1565, 0.8731], ["O", 0.3133, 0.9924, 0.6233], ["O", 0.8718, 0.0787, 0.9112], ["O", 0.9415, 0.8763, 0.7208], ["Si", 0.071, 0.3852, 0.4645], ["O", 0.8627, 0.5557, 0.7059], ["O", 0.0064, 0.3247, 0.5156], ["O", 0.2736, 0.2562, 0.8209], ["O", 0.606, 0.0322, 0.5121], ["Si", 0.1087, 0.5162, 0.6541], ["O", 0.5056, 0.1282, 0.414], ["Si", 0.3134, 0.899, 0.295], ["B", 0.2539, 0.6604, 0.4914], ["O", 0.3162, 0.7582, 0.2866], ["B", 0.0561, 0.4343, 0.8845], ["Si", 0.4459, 0.3536, 0.6865], ["O", 0.4363, 0.6442, 0.266], ["B", 0.0436, 0.8529, 0.7244], ["O", 0.9006, 0.7895, 0.416], ["Si", 0.4919, 0.7513, 0.5534], ["O", 0.9221, 0.0819, 0.8247], ["O", 0.6035, 0.4483, 0.7009], ["O", 0.8236, 0.6817, 0.343], ["O", 0.9339, 0.9272, 0.5758], ["O", 0.7226, 0.7975, 0.6924], ["O", 0.5459, 0.1317, 0.5903], ["Si", 0.9282, 0.2038, 0.553], ["O", 0.4831, 0.635, 0.5886], ["B", 0.5262, 0.9972, 0.243], ["O", 0.3793, 0.964, 0.3452], ["O", 0.8562, 0.3928, 0.357], ["Si", 0.0612, 0.3976, 0.7486], ["O", 0.587, 0.9558, 0.377], ["O", 0.7225, 0.1594, 0.8944], ["O", 0.8963, 0.0669, 0.2562], ["Si", 0.9804, 0.8188, 0.5634], ["B", 0.6722, 0.2463, 0.2397], ["B", 0.6002, 0.7407, 0.6864], ["O", 0.0241, 0.9507, 0.3356], ["O", 0.3, 0.0953, 0.8644], ["O", 0.3539, 0.3156, 0.7331], ["O", 0.8829, 0.543, 0.4169], ["B", 0.2276, 0.1626, 0.8555], ["O", 0.0935, 0.1522, 0.754], ["O", 0.0322, 0.5177, 0.7638], ["Si", 0.0132, 0.6186, 0.7279], ["O", 0.0813, 0.2408, 0.2968], ["O", 0.3894, 0.2337, 0.5748], ["O", 0.6278, 0.1727, 0.3341], ["O", 0.4726, 0.6736, 0.6795], ["O", 0.2078, 0.7469, 0.4814], ["Si", 0.4697, 0.5319, 0.2877], ["O", 0.3301, 0.2287, 0.4234], ["O", 0.2511, 0.5549, 0.6294], ["O", 0.1386, 0.0661, 0.632], ["Si", 0.9945, 0.0465, 0.6155], ["O", 0.8479, 0.6812, 0.5463], ["O", 0.5978, 0.2946, 0.2197], ["H", 0.7991, 0.0203, 0.254], ["H", 0.6805, 0.5837, 0.2785], ["H", 0.1174, 0.2077, 0.2027], ["H", 0.6131, 0.3803, 0.2323], ["H", 0.1704, 0.6312, 0.8891], ["H", 0.6581, 0.8545, 0.8973], ["H", 0.6316, 0.1314, 0.8847], ["H", 0.8613, 0.3434, 0.8964]]}, "structure_after_r2scan": {"lattice_angstrom": [[11.424, 0.0, 0.0], [-5.712, 9.894, 0.0], [0.0, 0.0, 28.444]], "sites_fractional": [["W", 0.1816, 0.6265, 0.0702], ["Se", 0.8483, 0.2926, 0.0118], ["Se", 0.8477, 0.2937, 0.1295], ["W", 0.3475, 0.9589, 0.0699], ["Se", 0.0152, 0.6266, 0.0113], ["Se", 0.0149, 0.6267, 0.1289], ["W", 0.1831, 0.1273, 0.0707], ["Se", 0.8484, 0.7939, 0.0113], ["Se", 0.8482, 0.7927, 0.1291], ["W", 0.3483, 0.4596, 0.0703], ["Se", 0.0162, 0.1274, 0.0123], ["Se", 0.0147, 0.126, 0.1287], ["W", 0.5142, 0.7929, 0.0706], ["Se", 0.1811, 0.4594, 0.0117], ["Se", 0.1822, 0.4603, 0.1293], ["W", 0.5154, 0.2936, 0.0699], ["Se", 0.1812, 0.9606, 0.0116], ["Se", 0.1817, 0.9595, 0.1291], ["W", 0.6818, 0.6272, 0.07], ["Se", 0.3483, 0.2933, 0.0114], ["Se", 0.3507, 0.2941, 0.129], ["W", 0.8483, 0.9595, 0.0705], ["Se", 0.5146, 0.6269, 0.0116], ["Se", 0.515, 0.6264, 0.1291], ["W", 0.6817, 0.127, 0.0706], ["Se", 0.3481, 0.7926, 0.0113], ["Se", 0.3476, 0.7932, 0.1292], ["W", 0.8486, 0.46, 0.0701], ["Se", 0.515, 0.126, 0.0113], ["Se", 0.5133, 0.1256, 0.1283], ["W", 0.0148, 0.7933, 0.0701], ["Se", 0.6824, 0.4605, 0.0112], ["Se", 0.682, 0.4608, 0.1284], ["W", 0.0148, 0.2938, 0.0707], ["Se", 0.6816, 0.96, 0.0127], ["Se", 0.6816, 0.96, 0.1293], ["O", 0.7491, 0.3635, 0.6469], ["B", 0.8667, 0.9501, 0.6992], ["Si", 0.305, 0.3531, 0.4435], ["O", 0.0952, 0.883, 0.524], ["O", 0.6623, 0.5666, 0.412], ["Si", 0.8401, 0.3805, 0.6003], ["O", 0.1492, 0.3193, 0.4404], ["O", 0.6345, 0.8314, 0.5209], ["O", 0.6456, 0.8707, 0.9002], ["O", 0.0332, 0.2068, 0.5864], ["O", 0.0399, 0.7684, 0.7507], ["O", 0.5796, 0.5328, 0.2511], ["O", 0.7959, 0.4476, 0.559], ["B", 0.7321, 0.0053, 0.9055], ["O", 0.9668, 0.4009, 0.4249], ["O", 0.1859, 0.2585, 0.2224], ["O", 0.3595, 0.9683, 0.5337], ["O", 0.4006, 0.4473, 0.6488], ["Si", 0.5075, 0.017, 0.5546], ["Si", 0.7081, 0.9845, 0.4993], ["O", 0.7368, 0.9851, 0.4442], ["O", 0.1071, 0.5415, 0.8849], ["Si", 0.1658, 0.9578, 0.6406], ["O", 0.0511, 0.8229, 0.6131], ["B", 0.272, 0.0065, 0.8835], ["O", 0.5762, 0.7447, 0.4104], ["O", 0.1186, 0.6557, 0.6818], ["O", 0.8276, 0.2434, 0.5805], ["Si", 0.2329, 0.3004, 0.7677], ["O", 0.117, 0.1423, 0.8803], ["O", 0.868, 0.2075, 0.3263], ["Si", 0.8228, 0.6477, 0.3992], ["O", 0.791, 0.9146, 0.3612], ["O", 0.9092, 0.0357, 0.6588], ["Si", 0.4588, 0.3389, 0.5251], ["O", 0.777, 0.3317, 0.2694], ["Si", 0.7821, 0.2833, 0.3226], ["O", 0.9331, 0.2657, 0.7626], ["Si", 0.397, 0.58, 0.6335], ["O", 0.5373, 0.5932, 0.3372], ["O", 0.2466, 0.8983, 0.9006], ["B", 0.9527, 0.1908, 0.2964], ["O", 0.5032, 0.8904, 0.5833], ["Si", 0.7379, 0.5497, 0.5661], ["O", 0.7247, 0.5686, 0.6226], ["O", 0.8739, 0.3918, 0.8986], ["O", 0.3519, 0.3713, 0.4988], ["Si", 0.4234, 0.1629, 0.6097], ["O", 0.999, 0.485, 0.6112], ["O", 0.1992, 0.4235, 0.7666], ["O", 0.8529, 0.0813, 0.5219], ["Si", 0.5211, 0.0587, 0.3675], ["B", 0.9038, 0.4576, 0.401], ["O", 0.4088, 0.0036, 0.2518], ["O", 0.3683, 0.7099, 0.5175], ["Si", 0.6727, 0.9013, 0.3967], ["O", 0.5935, 0.4806, 0.539], ["Si", 0.7364, 0.4896, 0.6689], ["O", 0.2004, 0.5535, 0.4682], ["O", 0.8314, 0.0069, 0.7372], ["O", 0.0247, 0.3109, 0.8763], ["O", 0.6446, 0.1144, 0.2349], ["O", 0.4002, 0.4911, 0.4156], ["O", 0.3473, 0.3883, 0.2913], ["O", 0.2216, 0.1211, 0.2921], ["O", 0.1634, 0.9362, 0.6962], ["Si", 0.2305, 0.9024, 0.4996], ["O", 0.443, 0.24, 0.659], ["B", 0.4174, 0.7599, 0.2664], ["Si", 0.8969, 0.8584, 0.3628], ["Si", 0.5435, 0.5964, 0.3936], ["O", 0.4872, 0.2454, 0.4888], ["Si", 0.939, 0.127, 0.7688], ["O", 0.5241, 0.8774, 0.2476], ["O", 0.2682, 0.0082, 0.457], ["Si", 0.3969, 0.1541, 0.4445], ["B", 0.1377, 0.9934, 0.3076], ["O", 0.0687, 0.4076, 0.6891], ["O", 0.1609, 0.8905, 0.2944], ["Si", 0.2091, 0.2532, 0.2781], ["Si", 0.9812, 0.155, 0.8739], ["O", 0.3145, 0.0063, 0.6208], ["O", 0.8692, 0.0593, 0.9121], ["O", 0.9387, 0.8847, 0.7147], ["Si", 0.0781, 0.4025, 0.4608], ["O", 0.8645, 0.5695, 0.7024], ["O", 0.0113, 0.3423, 0.5117], ["O", 0.2761, 0.28, 0.82], ["O", 0.6108, 0.0478, 0.5109], ["Si", 0.1094, 0.5297, 0.6523], ["O", 0.4997, 0.1273, 0.4138], ["Si", 0.3088, 0.9048, 0.2928], ["B", 0.2585, 0.6751, 0.4897], ["O", 0.3072, 0.7619, 0.2855], ["B", 0.9991, 0.4145, 0.887], ["Si", 0.4462, 0.3663, 0.6852], ["O", 0.4229, 0.6439, 0.2668], ["B", 0.0445, 0.868, 0.7212], ["O", 0.9025, 0.808, 0.4173], ["Si", 0.4965, 0.7673, 0.5517], ["O", 0.9146, 0.0876, 0.8237], ["O", 0.6042, 0.4571, 0.7], ["O", 0.8379, 0.701, 0.3436], ["O", 0.9357, 0.9446, 0.5753], ["O", 0.7259, 0.8232, 0.6833], ["O", 0.5476, 0.147, 0.5881], ["Si", 0.9343, 0.2219, 0.5493], ["O", 0.4856, 0.6505, 0.5872], ["B", 0.5244, 0.9985, 0.2432], ["O", 0.3757, 0.9706, 0.3431], ["O", 0.8423, 0.409, 0.3586], ["Si", 0.0581, 0.4086, 0.7464], ["O", 0.5825, 0.9596, 0.3745], ["O", 0.6838, 0.0938, 0.903], ["O", 0.9086, 0.1213, 0.2549], ["Si", 0.9802, 0.8339, 0.5641], ["B", 0.6671, 0.2457, 0.2419], ["B", 0.6024, 0.7625, 0.682], ["O", 0.0316, 0.9675, 0.3366], ["O", 0.3072, 0.1225, 0.863], ["O", 0.3517, 0.3267, 0.731], ["O", 0.8967, 0.5671, 0.4179], ["B", 0.2299, 0.1841, 0.8542], ["O", 0.0934, 0.1634, 0.7544], ["O", 0.0292, 0.5292, 0.7611], ["Si", 0.0138, 0.6319, 0.7254], ["O", 0.0852, 0.2471, 0.3084], ["O", 0.3902, 0.2478, 0.5714], ["O", 0.6248, 0.1815, 0.3348], ["O", 0.4738, 0.6903, 0.6779], ["O", 0.2068, 0.7579, 0.4815], ["Si", 0.4701, 0.5406, 0.2861], ["O", 0.3306, 0.2371, 0.4203], ["O", 0.2523, 0.5672, 0.6281], ["O", 0.1455, 0.0857, 0.6289], ["Si", 0.0017, 0.0687, 0.6133], ["O", 0.8478, 0.6969, 0.5467], ["O", 0.5829, 0.2833, 0.2234], ["H", 0.8166, 0.0955, 0.2467], ["H", 0.6701, 0.6091, 0.2514], ["H", 0.0939, 0.2034, 0.2114], ["H", 0.5993, 0.3722, 0.2324], ["H", 0.0889, 0.6128, 0.8928], ["H", 0.6893, 0.8175, 0.902], ["H", 0.5868, 0.0479, 0.8998], ["H", 0.8053, 0.2972, 0.9]]}, "definitions": "The barrier for holes is the channel's valence edge less the insulator's, and that for electrons is the insulator's conduction edge less the channel's. By our own rule, the glass's valence edge passes over one filled level for every 20 anions, which in oxides usually puts it 0.2 to 0.7 eV under the highest, and with nitrogen can put it further. Its conduction edge passes over up to as many empty levels that are spread over fewer than ten atoms.", "notes_on_the_results": {"caveats": ["The barriers rest on the dipoles of the film's faces, which the potential and the assumed amount of hydrogen set, and the standard errors leave that out. The potential feels no long-range field, and nothing keeps a film unpolarised. So a stack's barriers are for the film's middle, between faces whose own can differ by up to 1 eV in the stacks that count. An insulator that is grown on a sheet may meet it quite differently, and its screening of the sheet's gap isn't included."]}, "run_times": ["r²SCAN and HSE06 on the channel in our DFT code, 2 runs (3 to 12 atoms): 24 to 45 s each on 16 vCPUs (AMD EPYC, Intel Xeon).", "melt, quench and vibrations of the glass with PET-MAD, 6 runs (114 atoms): 1,410 to 1,624 s each on 4 vCPUs (Intel Xeon).", "r²SCAN relaxation of the glass in our DFT code, 6 runs (114 atoms): 111 to 487 s each on 16 vCPUs (AMD EPYC, Intel Xeon).", "levels of the glass in our DFT code, once with HSE06 and twice with dielectric-dependent PBE0, 6 runs (114 atoms): 190 to 343 s each on 16 vCPUs (AMD EPYC).", "melt and quench of the film with PET-MAD, 16 runs (146 atoms): 2,029 to 3,299 s each on 4 vCPUs (AMD EPYC).", "relaxation of the sheet on the film with PET-MAD and D3, 16 runs (182 atoms): 322 to 1,166 s each on 4 vCPUs (AMD EPYC, Intel Xeon).", "r²SCAN+rVV10 relaxation of the stack in our DFT code, 16 runs (182 atoms): 78 to 187 s each on 16 vCPUs (AMD EPYC, Intel Xeon)."]}